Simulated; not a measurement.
{"formula": "TiIrSb", "space_group": "F-43m", "property": "surface energy and band edges", "of": {"face": "(1 0 0)", "termination": "half a plane of Ir, with TiSb at 1.53 Å beneath it as cut"}, "method": {"name": "r²SCAN on a slab, with HSE06 for the band edges that are marked so", "program": "dft", "known_error": "In our tests on ten faces, ionisation energies were on average 0.4 eV off in HSE06 and 0.8 in r²SCAN, and up to 1.1 and 1.7 too low (MgO), and seven faces' affinities 0.3 and 0.4 eV off on average, and up to 0.9 and 1.2; the surface energy is untested."}, "notes": ["The band edges given are the crystal's own.", "The surface stress is rough: in our test on one face of a metal, it went from 0.8 to 1.9 N/m with the mesh and the thickness.", "The cut leaves half of one plane on each side, and a face that ends in a whole plane can have very different values.", "The cut breaks 10.6 Ir–Sb (2.66 Å), 10.6 Ti–Ir (2.66 Å) and 10.6 Ti–Sb (3.07 Å) bonds per nm², for the two new faces together.", "The slab is bare and stoichiometric. A learned potential (PET-OMat) chose its cut and starting positions, from which r²SCAN relaxed it, with its middle held. A reconstruction may have been missed.", "The remaining notes are on the crystal's structure and ground state.", "With spin–orbit coupling a gap in r²SCAN is usually too narrow, so it needn't be nearer the real one than the gap without."], "caution": "Some of these results are doubtful; see the notes after them.", "values": {"surface_energy_J_per_m2": 2.02, "ionisation_energy_eV": 4.56, "electron_affinity_eV": 3.49, "ionisation_energy_hse06_eV": 4.72, "electron_affinity_hse06_eV": 3.03, "work_function_eV": 3.97, "gap_at_face_eV": 0.0, "tensile_surface_stress_averaged_over_directions_N_per_m": 1.2, "outer_atoms_move_out_from_slab_middle_A": {"Ir": -0.41}}, "structure": {"cell": {"a": 6.137}, "sites": [["Ti", "4a", 0, 0, 0], ["Ir", "4c", 0.25, 0.25, 0.25], ["Sb", "4b", 0.5, 0.5, 0.5]], "relaxed_in": "r²SCAN", "starting_structure": "a calculated one from the Alexandria database", "slab": {"atoms": 42, "thickness_A": 21.5, "surface_cell": {"a": 6.14, "b": 6.14, "gamma": 90.0}}}, "ground_state": {"method": "r²SCAN", "program": "dft", "energy_above_hull_meV_per_atom": 0, "magnetic_order": "none"}, "notes_on_the_results": {"notes": ["The face has states of its own at the Fermi level. Moments or a larger reconstruction could open a gap and lower the energy.", "The band edges in HSE06 rest on its gap for the crystal, of 1.69 eV. In our tests on eight semiconductors of Ru or Ir, HSE06's gaps were 0.3 eV wider than measured on average, and r²SCAN's were the nearer in six.", "HSE06 was run on a mesh that is coarse for a slab with no gap, so its band edges are less sure.", "The values leave out spin–orbit coupling, which takes the crystal's gap from 1.07 to 0.94 eV, and can move both band edges.", "Another cut of this face gives 2.19 J/m², as the mean of its two sides.", "The remaining notes are on the crystal's structure and ground state.", "Without spin–orbit coupling, a narrow gap in r²SCAN of a compound of Sb, Te, Hg or Tl can be too wide as well as too narrow."]}, "run_times": {"this_property": ["The learned potential PET-OMat, first guess at the structure, which DFT may not use (3 atoms): 9 s on 4 vCPUs (AMD EPYC).", "The learned potential PET-OMat, screening and relaxations of candidate slabs, 3 runs (at most 128 atoms): from 25 s (1 face) to 85 s (7 faces) on 16 vCPUs (AMD EPYC), summing to 2.4 min.", "r²SCAN relaxation in a fixed cell, 9 runs (cell with vacuum): from 14 s (12 atoms, 81 k-points, 5 steps) to 46 s (42 atoms, 36 k-points, 2 steps) on 16 vCPUs (AMD EPYC), summing to 4.0 min.", "r²SCAN relaxation in a fixed cell, 2 runs (16 k-points, cell with vacuum, 5 steps): 18 s (12 atoms) and 32 s (15 atoms) on 4 vCPUs (AMD EPYC).", "r²SCAN single point, 14 runs: from 6 s (3 atoms, 175 k-points) to 59 s (6 atoms, 1,782 k-points) on 4 vCPUs (AMD EPYC), summing to 6.4 min.", "r²SCAN single point, 8 runs (cell with vacuum): from 17 s (18 atoms, 169 k-points) to 71 s (42 atoms, 81 k-points) on 16 vCPUs (AMD EPYC), summing to 4.4 min.", "r²SCAN single point with band energies (30 atoms, 35 k-points, bands at 26 k-points, cell with vacuum): 31 s on 16 vCPUs (AMD EPYC).", "r²SCAN single point with band energies, 2 runs (3 atoms, bands at 1 k-point): 4 s (6×6×6 k-mesh) and 4 s (5×5×5 k-mesh) on 4 vCPUs (AMD EPYC).", "HSE06 single point with band energies (3 atoms, 6×6×6 k-mesh, bands at 2 k-points): 10 s on 16 vCPUs (AMD EPYC).", "HSE06 single point, 4 runs (cell with vacuum): from 29 s (12 atoms, 25 k-points) to 1.9 min (30 atoms, 16 k-points) on 16 vCPUs (AMD EPYC), summing to 4.0 min.", "Together these used 4.6 vCPU-hours.", "These runs were for 4 cuts of its faces together."]}}